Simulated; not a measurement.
{"material": "AlN with In on 8.33% of the cation sites, with the dopants in quasi-random arrangement 4, stress-free", "series": ["AlN with 4 In on cation sites, in a cell of 48 formula units, stress-free: the dopants' arrangement changes", "AlN with 4 X on cation sites, in a cell of 48 formula units, with the dopants in quasi-random arrangement 4, stress-free: the element X changes", "AlN with n In on cation sites, in a cell of 48 formula units, with the dopants in quasi-random arrangement 4, stress-free: the number n changes"], "method": "Plane-wave PAW DFT in our DFT code, with static nuclei, in a neutral periodic cell of 48 formula units, Al44In4N48. Structures were searched with the learned potential PET-MAD, which also proposed the steps, and relaxed on r²SCAN+rVV10's forces at the k-point (¼, ¼, ¼). Values in r²SCAN, PBEsol and LDA are each relaxed again in that functional, on its own lattice, and HSE06's are single points on the r²SCAN+rVV10 structures. Energies, gaps and charges are taken on four k-points that include Γ, after a search for lower electronic states, which also tries spin in the main method, and in the others if the gap is narrow. A gap is between the last filled and the first empty level there, a defect's included. The smooth cutoff is centred at 570 eV, or 510 eV in HSE06. The cell's size and c/a are free, and it keeps its hexagonal or cubic shape. The cations are in one fixed quasi-random arrangement. Coordinations are Hoppe's effective ones, with their weighted bond lengths. The layered structure is the wurtzite's own cell, relaxed with each column's mean buckling held at zero, so it needn't be a minimum. Rock salt and zinc blende have a quasi-random arrangement of their own. Two cells' levels are lined up by the mean electrostatic potential at their N atoms. There is no vibrational, surface or interface energy.", "known_errors": ["The checks against measurements give mean differences, for r²SCAN+rVV10 unless another method is named. Our marks were set beforehand. A value's is in brackets, and changes between compositions or stresses have to be within 50% of their size, with 80% going the right way.", "The lattice constant a, against AlScN and GaScN films: 0.8% off on 13 values (mark 1%); the changes are 31% off; 9 of 9 go the right way. This met our marks.", "The ratio c/a, against AlScN, AlBN, GaScN and ZnMgO films: 0.9% off on 20 values (mark 1.5%); the changes are 33% off; 12 of 12 go the right way. This met our marks.", "The HSE06 gap, against AlScN, AlBN, AlYN and ZnMgO films: 12% off on 13 values (mark 10%); the changes are 39% off; 7 of 8 go the right way. This missed our marks.", "The dopant's share past which rock salt is lower than wurtzite, against where it first appears in films: 33% off on 4 values (mark 25%). This missed our marks. It's 49% against 35 to 40% in AlScN, 37% against 58% in ZnMgO, and 19% against 30% in AlCrN.", "Other dopants weren't checked, nor the effects of vacancies or strain.", "VASP's r²SCAN+rVV10 differs by 1% on 7 energies (of 339 meV per formula unit on average).", "In undoped crystals, on 33 energies (of 350 meV per formula unit on average), the differences from the RPA are 3% for r²SCAN+rVV10, 5% for r²SCAN, 9% for PBEsol, 6% for LDA and 4% for HSE06.", "A doped cell's stress-free phases are searched twice, the second time harder. So a lower form may remain.", "Another quasi-random arrangement of the dopants changed 36 energies between phases by 5% on average, and 27 meV per formula unit at most."], "energy_over_the_wurtzite_phase_meV_per_formula_unit": {"layered hexagonal (held flat)": {"r²SCAN+rVV10": 267.8, "r²SCAN": 277.6, "PBEsol": 234.9, "LDA": 235.4, "HSE06": 267.2, "methods_agree_on_the_sign": "yes"}, "rock salt": {"r²SCAN+rVV10": 394.9, "r²SCAN": 437.7, "PBEsol": 308.1, "LDA": 299.6, "HSE06": 393.8, "methods_agree_on_the_sign": "yes"}, "zinc blende": {"r²SCAN+rVV10": 42.1, "r²SCAN": 42.5, "PBEsol": 38.1, "LDA": 38.2, "HSE06": 46.3, "methods_agree_on_the_sign": "yes"}}, "lowest_of_these": {"r²SCAN+rVV10": "wurtzite", "r²SCAN": "wurtzite", "PBEsol": "wurtzite", "LDA": "wurtzite", "HSE06": "wurtzite"}, "changes": {"from": "AlN with In on 8.33% of the cation sites, stress-free", "the wurtzite phase's own energy, in meV per formula unit": {"r²SCAN+rVV10": 3.1, "r²SCAN": 3.1, "PBEsol": 2.7, "LDA": 2.7, "HSE06": 3.1, "methods_agree_on_the_sign": "yes"}, "the layered hexagonal (held flat) phase's energy over the wurtzite phase's, in meV per formula unit": {"r²SCAN+rVV10": 1.4, "r²SCAN": 1.5, "PBEsol": 1.2, "LDA": 1.2, "HSE06": 1.5, "methods_agree_on_the_sign": "too close to tell"}, "the rock salt phase's energy over the wurtzite phase's, in meV per formula unit": {"r²SCAN+rVV10": -1.6, "r²SCAN": -1.6, "PBEsol": -1.4, "LDA": -1.3, "HSE06": -1.5, "methods_agree_on_the_sign": "too close to tell"}, "the zinc blende phase's energy over the wurtzite phase's, in meV per formula unit": {"r²SCAN+rVV10": 2.2, "r²SCAN": 2.2, "PBEsol": 1.9, "LDA": 2.0, "HSE06": 2.0, "methods_agree_on_the_sign": "too close to tell"}, "the wurtzite phase's gap, in eV": {"r²SCAN+rVV10": 0.01, "r²SCAN": 0.01, "PBEsol": 0.01, "LDA": 0.01, "HSE06": 0.01, "methods_agree_on_the_sign": "too close to tell"}, "the wurtzite phase's last filled and first empty levels, in eV": {"HSE06": [-0.02, -0.01]}}, "phases": {"wurtzite": {"search": "PET-MAD relaxed 51 starts, of which 51 kept this phase, and r²SCAN+rVV10 refined 2.", "r²SCAN+rVV10": {"a_A": 3.138, "c_A": 5.038, "c_over_a": 1.605, "mean_u": 0.381, "least_and_most_buckling_of_a_column_A": [0.5, 0.65], "volume_per_cation_site_A3": 21.48, "by_element": {"Al": {"coordination": 4.0, "bond_A": 1.895, "bader_charge_e": 2.5}, "In": {"coordination": 4.0, "bond_A": 2.102, "bader_charge_e": 1.55}, "N": {"coordination": 3.9, "bond_A": 1.904, "bader_charge_e": -2.42}}}, "r²SCAN": {"a_A": 3.142, "c_A": 5.045}, "PBEsol": {"a_A": 3.146, "c_A": 5.049}, "LDA": {"a_A": 3.121, "c_A": 5.01}, "gap_eV": {"r²SCAN+rVV10": 4.02, "r²SCAN": 4.03, "PBEsol": 3.37, "LDA": 3.61, "HSE06": 4.8}}, "layered hexagonal (held flat)": {"r²SCAN+rVV10": {"a_A": 3.324, "c_A": 4.23, "c_over_a": 1.272, "mean_u": 0.5, "least_and_most_buckling_of_a_column_A": [0.0, 0.0], "volume_per_cation_site_A3": 20.23, "by_element": {"Al": {"coordination": 4.6, "bond_A": 1.95, "bader_charge_e": 2.52}, "In": {"coordination": 4.8, "bond_A": 2.132, "bader_charge_e": 1.66}, "N": {"coordination": 4.5, "bond_A": 1.96, "bader_charge_e": -2.45}}}, "r²SCAN": {"a_A": 3.327, "c_A": 4.238}, "PBEsol": {"a_A": 3.334, "c_A": 4.237}, "LDA": {"a_A": 3.309, "c_A": 4.197}, "gap_eV": {"r²SCAN+rVV10": 3.29, "r²SCAN": 3.3, "PBEsol": 2.69, "LDA": 2.93, "HSE06": 4.05}, "last_filled_and_first_empty_levels'_shifts_from_the_wurtzite_phase_eV": {"HSE06": [1.07, 0.32]}}, "rock salt": {"search": "PET-MAD relaxed 51 starts, of which 51 kept this phase, and r²SCAN+rVV10 refined 2.", "r²SCAN+rVV10": {"a_A": 4.1, "volume_per_cation_site_A3": 17.23, "by_element": {"Al": {"coordination": 5.9, "bond_A": 2.034, "bader_charge_e": 2.54}, "In": {"coordination": 6.0, "bond_A": 2.172, "bader_charge_e": 1.75}, "N": {"coordination": 5.9, "bond_A": 2.042, "bader_charge_e": -2.47}}}, "r²SCAN": {"a_A": 4.105}, "PBEsol": {"a_A": 4.11}, "LDA": {"a_A": 4.075}, "gap_eV": {"r²SCAN+rVV10": 4.82, "r²SCAN": 4.8, "PBEsol": 3.91, "LDA": 4.04, "HSE06": 5.46}, "last_filled_and_first_empty_levels'_shifts_from_the_wurtzite_phase_eV": {"HSE06": [0.71, 1.37]}}, "zinc blende": {"search": "PET-MAD relaxed 51 starts, of which 51 kept this phase, and r²SCAN+rVV10 refined 2.", "r²SCAN+rVV10": {"a_A": 4.415, "volume_per_cation_site_A3": 21.52, "by_element": {"Al": {"coordination": 4.0, "bond_A": 1.896, "bader_charge_e": 2.49}, "In": {"coordination": 4.0, "bond_A": 2.103, "bader_charge_e": 1.52}, "N": {"coordination": 3.9, "bond_A": 1.905, "bader_charge_e": -2.41}}}, "r²SCAN": {"a_A": 4.421}, "PBEsol": {"a_A": 4.425}, "LDA": {"a_A": 4.39}, "gap_eV": {"r²SCAN+rVV10": 3.6, "r²SCAN": 3.63, "PBEsol": 2.99, "LDA": 3.05, "HSE06": 4.27}, "last_filled_and_first_empty_levels'_shifts_from_the_wurtzite_phase_eV": {"HSE06": [0.03, -0.5]}}}, "r²SCAN+rVV10_structure_of_the_wurtzite_phase": {"cell_A": [[9.414, 0.0, 0.0], [0.0, 10.871, 0.0], [0.0, 0.0, 10.076]], "fractional_positions": {"Al": "0.9995 0.0001 0.9996; 0.1596 0.2467 0.9996; 0.9995 0.1663 0.2491; 0.1629 0.4152 0.2551; 0.0029 0.9993 0.4991; 0.1644 0.2486 0.5003; 0.9990 0.1661 0.7497; 0.1630 0.4146 0.7460; 0.9974 0.4993 0.9990; 0.1641 0.7538 0.9993; 0.0011 0.6662 0.2494; 0.1633 0.9180 0.2497; 0.0005 0.5005 0.5004; 0.1656 0.7508 0.4991; 0.0005 0.6663 0.7491; 0.1641 0.9160 0.7497; 0.3256 0.9996 0.9960; 0.3279 0.1692 0.2551; 0.5015 0.4177 0.2601; 0.3279 0.9989 0.5050; 0.4989 0.2525 0.5005; 0.3298 0.1660 0.7459; 0.5026 0.4190 0.7418; 0.5017 0.7500 0.9960; 0.3314 0.6644 0.2553; 0.3303 0.4999 0.5009; 0.4984 0.7451 0.5047; 0.3313 0.6693 0.7460; 0.4982 0.9157 0.7557; 0.6745 0.9992 0.9964; 0.8382 0.2514 0.9997; 0.6725 0.1722 0.2515; 0.8356 0.4176 0.2496; 0.8368 0.2550 0.5001; 0.6702 0.1679 0.7514; 0.8337 0.4176 0.7497; 0.6721 0.5031 0.9997; 0.8357 0.7480 0.9997; 0.6683 0.6626 0.2492; 0.8401 0.9149 0.2457; 0.6694 0.5014 0.4998; 0.8370 0.7464 0.4987; 0.6687 0.6665 0.7496; 0.8364 0.9141 0.7544", "In": "0.4998 0.2479 0.0006; 0.3299 0.5037 0.0006; 0.4981 0.9158 0.2434; 0.6704 0.9997 0.5029", "N": "0.0011 0.0010 0.1883; 0.1645 0.2520 0.1907; 0.9988 0.1658 0.4392; 0.1645 0.4145 0.4438; 0.9985 0.0000 0.6891; 0.1641 0.2487 0.6874; 0.9977 0.1642 0.9392; 0.1499 0.4074 0.9332; 0.0013 0.5008 0.1894; 0.1677 0.7505 0.1906; 0.0024 0.6644 0.4388; 0.1665 0.9168 0.4394; 0.9990 0.5009 0.6890; 0.1643 0.7510 0.6876; 0.0016 0.6652 0.9398; 0.1615 0.9165 0.9380; 0.3150 0.0106 0.1828; 0.4986 0.2504 0.2109; 0.3320 0.1653 0.4446; 0.5001 0.4199 0.4481; 0.3318 0.9983 0.6935; 0.5003 0.2486 0.6913; 0.3154 0.1605 0.9318; 0.5164 0.4267 0.9261; 0.3315 0.4969 0.2115; 0.4992 0.7299 0.1826; 0.3315 0.6659 0.4441; 0.4832 0.9075 0.4524; 0.3307 0.5004 0.6913; 0.5016 0.7492 0.6932; 0.3308 0.6859 0.9316; 0.5001 0.9195 0.9473; 0.6848 0.0094 0.1864; 0.8369 0.2534 0.1891; 0.6691 0.1834 0.4378; 0.8356 0.4197 0.4389; 0.6678 0.9985 0.7124; 0.8347 0.2515 0.6890; 0.6852 0.1608 0.9364; 0.8336 0.4173 0.9396; 0.6674 0.4967 0.1908; 0.8336 0.7476 0.1890; 0.6669 0.6675 0.4395; 0.8509 0.9069 0.4325; 0.6702 0.5017 0.6871; 0.8345 0.7499 0.6890; 0.6699 0.6684 0.9388; 0.8379 0.9121 0.9423"}}, "run_times": ["one phase's search with PET-MAD, and its r²SCAN+rVV10 relaxations in our DFT code, 6 runs (96 atoms): 110 to 231 s each on 4 vCPUs (AMD EPYC).", "one route's r²SCAN+rVV10 relaxations and elastic bands in our DFT code, with starts and steps from PET-MAD (96 atoms): 640 s on 4 vCPUs (AMD EPYC).", "r²SCAN+rVV10 single points in our DFT code, with a search for lower electronic states and Bader charges (96 atoms): 461 s on 8 vCPUs (Intel Xeon).", "the phases, bands and saddle relaxed again in r²SCAN, in our DFT code, with steps from PET-MAD (96 atoms): 375 s on 8 vCPUs (AMD EPYC).", "r²SCAN single points in our DFT code, with a search for lower electronic states (96 atoms): 117 s on 8 vCPUs (Intel Xeon).", "the phases, bands and saddle relaxed again in PBEsol, in our DFT code, with steps from PET-MAD (96 atoms): 225 s on 8 vCPUs (AMD EPYC).", "PBEsol single points in our DFT code, with a search for lower electronic states (96 atoms): 106 s on 8 vCPUs (Intel Xeon).", "the phases, bands and saddle relaxed again in LDA, in our DFT code, with steps from PET-MAD (96 atoms): 316 s on 8 vCPUs (AMD EPYC).", "LDA single points in our DFT code, with a search for lower electronic states (96 atoms): 45 s on 8 vCPUs (AMD EPYC).", "HSE06 single points in our DFT code, with a search for lower electronic states (96 atoms): 30 s on one H100."]}